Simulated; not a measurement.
{"formula": "KMgTiBr6", "space_group": "Cc", "property": "a calculation that gave no result", "of": {"calculation": "magnetocrystalline anisotropy", "settings": {"functional": "r2SCAN", "self-consistent": false}}, "method": {"name": "magnetocrystalline anisotropy, for the crystal as relaxed in r²SCAN+U+rVV10 (U = 1.4 eV on Ti)", "program": "dft"}, "notes": ["The remaining notes are on the crystal's structure and ground state.", "The crystal's structure is within 0.1 Å of space group P-31c.", "In our tests on five chlorides and bromides, the gap in r²SCAN with a U was up to 1.5 eV too narrow.", "r²SCAN+U+rVV10 can choose the wrong magnetic order, or give one to a crystal that really has none.", "A U can give moments to a compound with one d electron that really has none, as it does the metal SrVO₃, and VO₂, whose ions really pair.", "With a U, an order of the d orbitals can distort a crystal far more than it really does."], "caution": "The crystal's structure or ground state is in some doubt; see the notes after the results.", "structure": {"cell": {"a": 6.811, "b": 11.814, "c": 13.973, "beta": 90.1}, "sites": [["K", "4a", 0, 0.0006, 0], ["Mg", "4a", 0.0048, 0.3351, 0.75], ["Ti", "4a", 0.0006, 0.3329, 0.25], ["Br", "4a", 0.1285, 0.4969, 0.1406], ["Br", "4a", 0.1813, 0.1861, 0.1433], ["Br", "4a", 0.1918, 0.183, 0.6426], ["Br", "4a", 0.3122, 0.3157, 0.3569], ["Br", "4a", 0.3192, 0.3129, 0.8594], ["Br", "4a", 0.3703, 0.005, 0.8571]], "relaxed_in": "r²SCAN+U+rVV10 (U = 1.4 eV on Ti)", "starting_structure": "a calculated one from the Alexandria database"}, "ground_state": {"method": "r²SCAN+U+rVV10", "program": "dft", "energy_above_hull_meV_per_atom": 21, "magnetic_order": "ferromagnetic", "kind_of_order_is_decided_in_this_method": false}, "notes_on_the_results": {"notes": ["The anisotropy is not settled, since second variation couldn't be solved, and self-consistent runs alone aren't made for an order of so low a symmetry. The finest k-mesh has 30 points, with a smearing of 0.05 eV.", "The remaining notes are on the crystal's structure and ground state.", "The crystal's relaxation began in space group P-31c with 18 atoms in the primitive cell, and didn't keep that symmetry.", "The magnetic order is undecided, since the lowest states are too close to rank with confidence."]}, "run_times": {"this_calculation": ["r²SCAN single point with force-theorem magnetic anisotropy, stopped by an error (18 atoms, 24 k-points, spin-polarised): 3.3 min on 16 vCPUs (Intel Xeon).", "r²SCAN single point (18 atoms, 24 k-points, spin-polarised): 3.3 min on 4 vCPUs (Intel Xeon).", "r²SCAN single point (18 atoms, 30 k-points, spin-polarised): 71 s on 16 vCPUs (Intel Xeon).", "pymatgen, Ewald sums of magnetic dipoles: 1 s on 4 vCPUs (AMD EPYC).", "Together these used 85 vCPU-minutes."]}}